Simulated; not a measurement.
{"formula": "Cs2Gd2Se3S", "space_group": "P3m1", "property": "orbital make-up of the electronic states", "method": {"name": "r²SCAN+rVV10, with Löwdin's projections of the states", "program": "our DFT code", "known_error": "In our tests on 61 crystals, our DFT code and VASP agreed within 0.05 eV on a centre and 1 point on a share nine times in ten, but another choice of orbitals often changes a share by 10 to 60% of itself, and typically moves a centre by 0.1 eV, or by 0.3 for an early metal's d and 0.7 for a metal's p."}, "notes": ["Our DFT code projects the states on free atoms' orbitals, made orthogonal by Löwdin's method, and our own script averages over energy, so counts and shares are approximate.", "A shell's centre is the mean energy of the middle 80% of its filled states, over all its element's atoms, and its marks are the means around their 10% and 90% points. Its count includes its share of the bonds, so a formally empty shell has one too.", "r²SCAN puts Gd's filled 4f states about 3 eV too high, and its empty ones too low.", "Energies are from the valence-band top, and states are counted down to −12 eV, or −17 for Cs 5p, Gd 5d, Se 4p and S 3p. A shell may have gaps between its marks, so its centre is a mean and needn't be a level. Weight in a distant band can pull a mark far out, and the centre too.", "The shares of the highest filled and the lowest empty state are means over any states that are degenerate with them. Those within 0.3 eV can differ, since a flatter band nearby can outweigh that state.", "The rest of the states lies in shells that aren't named, such as most elements' outer s, or in no orbital, as between the atoms. Most metals' empty p shells aren't projected on, so their neighbours' counts and shares take in part of that weight.", "The empty d shell of Cs isn't projected on, so the other atoms' shares take in part of that weight.", "The d shell of Gd is wide enough to take in part of the neighbours' states, so its weight in the filled states can be too high.", "These states are calculated without spin–orbit coupling, which would split Cs 5p, Gd 4f and Se 4p.", "The remaining notes are on the crystal's structure and ground state.", "The gap in r²SCAN+rVV10 is typically 20 to 30% too narrow, by our tests.", "r²SCAN+rVV10 can choose the wrong magnetic order, or give one to a crystal that really has none."], "structure": {"cell": {"a": 4.215, "c": 16.47}, "sites": [["Cs", "1a", 0, 0, 0], ["Cs", "1b", "1/3", "2/3", 0.4928], ["Gd", "1c", "2/3", "1/3", 0.239], ["Gd", "1c", "2/3", "1/3", 0.7466], ["Se", "1a", 0, 0, 0.3358], ["Se", "1a", 0, 0, 0.6507], ["Se", "1b", "1/3", "2/3", 0.8429], ["S", "1b", "1/3", "2/3", 0.1527]], "relaxed_in": "r²SCAN+rVV10", "starting_structure": "a calculated one from the Open Quantum Materials Database"}, "values": {"filled_shells": {"Cs 5p": {"electrons_per_atom": 6.0, "centre_eV": -8.21, "lower_mark_eV": -8.7, "upper_mark_eV": -8.0}, "Gd 5d": {"electrons_per_atom": 1.8, "centre_eV": null, "lower_mark_eV": null, "upper_mark_eV": -1.0}, "Gd 4f": {"electrons_per_atom": 7.1, "centre_eV": -4.24, "lower_mark_eV": -4.3, "upper_mark_eV": -4.2}, "Se 4p": {"electrons_per_atom": 4.9, "centre_eV": -1.36, "lower_mark_eV": -2.5, "upper_mark_eV": -0.5}, "S 3p": {"electrons_per_atom": 4.9, "centre_eV": -1.74, "lower_mark_eV": -2.7, "upper_mark_eV": -0.7}}, "shares_within_0.3_eV_of_the_valence_band_top_percent": {"Se 4p": 83, "S 3p": 8, "Gd 4f": 4, "Gd 5d": 3, "the rest": 3}, "shares_within_0.3_eV_of_the_conduction_band_bottom_percent": {"Gd 5d": 62, "Gd 4f": 7, "Se 4p": 4, "S 3p": 1, "the rest": 26}, "shares_of_the_highest_filled_state_percent": {"Se 4p": 94, "Gd 4f": 4, "the rest": 2}, "shares_of_the_lowest_empty_state_percent": {"Gd 5d": 66, "Se 4p": 3, "S 3p": 1, "the rest": 29}}, "ground_state": {"method": "r²SCAN+rVV10", "program": "our DFT code", "energy_above_hull_meV_per_atom": 3, "magnetic_order": "antiferromagnetic"}, "notes_on_the_results": {"notes": ["Part of Gd 5d lies far down, among the s bands, which pull its lower mark down to −11.2 eV, and can pull its centre too, which comes out at −2.69 eV, so neither is given as a value.", "The highest energy at which Cs 5p holds most of the states is −7.79 eV, and the next band begins 3.45 eV above that."]}, "run_times": {"this_property": ["Our DFT code, r²SCAN+rVV10 single point with density of states (16 atoms, 72 k-points, 416-point k-mesh for the density of states, spin-polarised): 1.8 min on 16 vCPUs (AMD EPYC)."]}}